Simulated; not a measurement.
{"formula": "HfTaCu", "space_group": "P4/nmm", "property": "electric field gradients and quadrupole couplings", "method": {"name": "r²SCAN", "program": "dft", "known_error": "In our tests on 74 crystals, 83 quadrupole couplings of various elements lay typically 10% from the measured ones, and within 25% four times in five, though small ones can be far off."}, "notes": ["The gradients are for atoms at rest. Vzz is the tensor's principal value of largest size. A coupling is the size of eQVzz/h, for the isotope's tabulated quadrupole moment Q (Stone, IAEA, INDC(NDS)-0833, 2021).", "Spin–orbit coupling is left out, which can move the gradients at and beside Hf and Ta. In our tests it moved some heavy elements' by next to nothing, and Bi's in Bi₂Se₃ by over half."], "caution": "Some of these results are doubtful; see the notes after them.", "structure": {"origin_choice": 2, "cell": {"a": 3.325, "c": 9.305}, "sites": [["Hf", "2c", 0.25, 0.25, 0.2262], ["Ta", "2c", 0.25, 0.25, 0.5817], ["Cu", "2c", 0.25, 0.25, 0.9324]], "relaxed_in": "r²SCAN", "starting_structure": "a calculated one from the Alexandria database"}, "values": {"sites": {"Hf": {"Vzz_1e21_V_per_m2": 3.66, "asymmetry": 0.0, "isotope": "177Hf", "quadrupole_coupling_size_MHz": 298, "highest_NQR_line_MHz": 63.9}, "Ta": {"Vzz_1e21_V_per_m2": 16.3, "asymmetry": 0.0, "isotope": "181Ta", "quadrupole_coupling_size_MHz": 1252, "highest_NQR_line_MHz": 268}, "Cu": {"Vzz_1e21_V_per_m2": -0.26, "asymmetry": 0.0, "Vzz_axis": "along c (towards a neighbouring Hf)", "isotope": "63Cu", "quadrupole_coupling_size_MHz": 1.39, "highest_NQR_line_MHz": 0.695}}}, "ground_state": {"method": "r²SCAN", "program": "dft", "energy_above_hull_meV_per_atom": 52, "magnetic_order": "none"}, "notes_on_the_results": {"notes": ["At Cu, a coarser mesh of k-points changes the gradient by 7%.", "By Löwdin's projections, Cu's d orbitals hold 9.68 electrons, and dxy + dx²−y² − (dxz + dyz)/2 − dz² is +0.03, with z along the axis of Vzz. These counts move charge from anions to cations, so they compare only between sites with like neighbours, and to about 0.03 electron. A positive imbalance makes Vzz more positive, but uneven p orbitals, which aren't counted, often outweigh it.", "At Hf and Ta, a coarser mesh of k-points may change the gradient by up to a quarter, or by 0.04 × 10²¹ V/m² where it is small."]}, "run_times": {"this_property": ["r²SCAN single point with electric field gradients (6 atoms, 3,888 k-points): 20 s on 16 vCPUs (AMD EPYC).", "r²SCAN single point with electric field gradients (6 atoms, 1,800 k-points): 23 s on 4 vCPUs (AMD EPYC).", "r²SCAN single point (6 atoms, 864 k-points): 22 s on 4 vCPUs (AMD EPYC).", "Together these used 8.3 vCPU-minutes."]}}